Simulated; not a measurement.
{"formula": "BaPb(CO3)2", "space_group": "C2/c", "property": "orbital make-up of the electronic states", "method": {"name": "r²SCAN, with Löwdin's projections of the states", "program": "our DFT code", "known_error": "In our tests on 61 crystals, our DFT code and VASP agreed within 0.05 eV on a centre and 1 point on a share nine times in ten, but another choice of orbitals often changes a share by 10 to 60% of itself, and typically moves a centre by 0.1 eV, or by 0.3 for an early metal's d and 0.7 for a metal's p."}, "notes": ["Our DFT code projects the states on free atoms' orbitals, made orthogonal by Löwdin's method, and our own script averages over energy, so counts and shares are approximate.", "A shell's centre is the mean energy of the middle 80% of its filled states, over all its element's atoms, and its marks are the means around their 10% and 90% points. Its count includes its share of the bonds, so a formally empty shell has one too.", "What a shell has below the lowest energy that is counted, as in the 2s bands of N, O and F, is left out, so its count can be short.", "Energies are from the valence-band top, and states are counted down to −12 eV, or −17 for Ba 5p and Pb 6s. A shell may have gaps between its marks, so its centre is a mean and needn't be a level. Weight in a distant band can pull a mark far out, and the centre too.", "The shares of the highest filled and the lowest empty state are means over any states that are degenerate with them. Those within 0.3 eV can differ, since a flatter band nearby can outweigh that state.", "The rest of the states lies in shells that aren't named, such as most elements' outer s, or in no orbital, as between the atoms. Most metals' empty p shells aren't projected on, so their neighbours' counts and shares take in part of that weight.", "The empty d shell of Ba is projected on for the shares, and not for the counts.", "The d shell of Ba is wide enough to take in part of the neighbours' states, so its weight in the filled states can be too high.", "These states are calculated without spin–orbit coupling, which would split Ba 5p and Pb 6p.", "The remaining notes are on the crystal's structure and ground state.", "The gap in r²SCAN is typically 20 to 30% too narrow, by our tests.", "With spin–orbit coupling a gap in r²SCAN is usually too narrow, so it needn't be nearer the real one than the gap without."], "values": {"filled_shells": {"Ba 5p": {"electrons_per_atom": 6.0, "centre_eV": -10.62, "lower_mark_eV": -10.7, "upper_mark_eV": -9.5}, "Pb 6s": {"electrons_per_atom": 1.9, "centre_eV": -4.97, "lower_mark_eV": -8.4, "upper_mark_eV": -0.5}, "Pb 6p": {"electrons_per_atom": 0.8, "centre_eV": -3.98, "lower_mark_eV": -7.8, "upper_mark_eV": -1.4}, "C 2p": {"electrons_per_atom": 1.4, "centre_eV": -5.78, "lower_mark_eV": -6.6, "upper_mark_eV": -5.0}, "O 2p": {"electrons_per_atom": 4.8, "centre_eV": -2.97, "lower_mark_eV": -7.0, "upper_mark_eV": -0.4}}, "shares_within_0.3_eV_of_the_valence_band_top_percent": {"O 2p": 94, "Pb 6s": 3, "Ba 5d": 1, "Pb 6p": 1, "the rest": 1}, "shares_within_0.3_eV_of_the_conduction_band_bottom_percent": {"Pb 6p": 59, "O 2p": 8, "C 2p": 8, "Ba 5d": 8, "the rest": 15}, "shares_of_the_highest_filled_state_percent": {"O 2p": 98, "Pb 6p": 1, "the rest": 1}, "shares_of_the_lowest_empty_state_percent": {"Pb 6p": 54, "O 2p": 8, "Ba 5d": 8, "C 2p": 8, "Pb 6s": 1, "the rest": 21}}, "structure": {"cell": {"a": 8.807, "b": 10.279, "c": 7.196, "beta": 112.89}, "sites": [["Ba", "4e", 0, 0.1462, 0.25], ["Pb", "4e", 0, 0.5982, 0.25], ["C", "8f", 0.2448, 0.3838, 0.2857], ["O", "8f", 0.1024, 0.3852, 0.1367], ["O", "8f", 0.1774, 0.2236, 0.6565], ["O", "8f", 0.1979, 0.0096, 0.6174]], "relaxed_in": "r²SCAN", "starting_structure": "a calculated one from the Alexandria database"}, "ground_state": {"method": "r²SCAN", "program": "our DFT code", "energy_above_hull_meV_per_atom": 22, "magnetic_order": "none"}, "notes_on_the_results": {"notes": ["The highest energy at which Ba 5p holds most of the states is −10.52 eV, and the next band begins 1.55 eV above that."]}, "run_times": {"this_property": ["Our DFT code, r²SCAN single point with density of states, 2 runs (20 atoms, 4×4×4 k-mesh, 9×9×9 k-mesh for the density of states): 54 to 78 s each on 16 vCPUs (Intel Xeon).", "Of these, the runs added for the analysis of the shells (methods run: r²SCAN) used 21 vCPU-minutes.", "Of these, the runs added for the analysis of the band edges (methods run: r²SCAN) used 14 vCPU-minutes.", "A calculation may also rest on runs that weren't added for it."]}}